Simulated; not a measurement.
{"formula": "YPt2O6", "space_group": "P-31m", "property": "relaxed structure and formation energy", "method": {"name": "r²SCAN", "program": "our DFT code", "known_error": "On oxides and halides in our tests, it missed measured formation enthalpies by 0.07 eV per atom and volumes by 1% on average. Its competing phases and elements may have used any of our builds. Put on one zero, their energies agreed within 0.13 meV per atom in nine of ten, but about one magnetic run in fifty ended in another state."}, "notes": ["A learned potential took the relaxation's first steps, and DFT finished it. No distortion of lower symmetry was looked for, except any that an order of spins or orbitals brings, so the crystal may be unstable against one.", "The values with spin–orbit coupling rest on a further run, with no atom moved and the spins started along c. All the others leave it out. In our tests on six compounds, our DFT code and VASP differed by 0.01 eV per atom on average in the coupling's effect on the formation energy.", "The hull is built from a list of measured and predicted phases of these elements, in the same method. Most of those were relaxed by a learned potential and then loosely by DFT, which in a few left the potential's cell as it was.", "In our tests the cohesive energies of 22 transition metals missed by 0.4 eV per atom on average, and a compound carries its elements' errors in proportion.", "The states at the Fermi level are averaged over about 0.1 eV.", "The formation energy is relative to hcp Y (ferromagnetic in r²SCAN, unlike the real metal; the moments lower that metal by about 40 meV per Y atom), fcc Pt and O₂ molecules.", "Our list of phases has no other structure of this formula, so none was compared.", "Without a U, r²SCAN can turn an insulating oxide or halide with moments into a metal.", "r²SCAN can give a metal moments that are too large, or that the real one lacks, and can choose the wrong order."], "caution": "Some of these results are doubtful; see the notes after them.", "structure": {"cell": {"a": 5.212, "c": 4.793}, "sites": [["Y", "1a", 0, 0, 0], ["Pt", "2d", "1/3", "2/3", 0.5], ["O", "6k", 0.3546, 0, 0.2778]], "relaxed_in": "r²SCAN", "before_relaxation": {"source": "a calculated one from the Alexandria database", "space_group": "P-31m", "cell": {"a": 5.284, "c": 4.828}, "sites": [["Y", "1a", 0, 0, 0], ["Pt", "2d", "1/3", "2/3", 0.5], ["O", "6k", 0.3548, 0, 0.2764]]}}, "values": {"formation_energy_eV_per_atom": -1.487, "energy_above_hull_meV_per_atom": 97, "cohesive_energy_eV_per_atom": 5.1, "band_gap_eV": 0.0, "states_at_fermi_level_per_eV_per_atom": 0.57, "unenhanced_sommerfeld_coefficient_mJ_per_K2_per_mol_of_atoms": 1.35, "density_g_per_cm3": 8.47, "volume_Å3_per_atom": 12.53, "magnetic_order": "ferromagnetic", "kind_of_order_is_decided_in_this_method": true, "net_moment_μB_per_formula_unit": 0.99, "formation_energy_with_spin_orbit_eV_per_atom": -1.518, "band_gap_with_spin_orbit_eV": 0.0, "states_at_fermi_level_with_spin_orbit_per_eV_per_atom": 0.82, "dimensions_of_bonding": 3, "is_polar": false, "nearest_neighbours_Å": {"Pt–O": 1.99, "Y–O": 2.28}, "neighbours": {"Y": "6 O at 2.28 Å [YO₆ octahedron]", "Pt": "6 O at 1.99 Å [PtO₆ octahedron, angles 82 to 94°]", "O": "2 Pt at 1.99 Å (98° apart) and 1 Y at 2.28 Å"}, "shortest_distances_of_other_pairs_Å": {"Pt–Pt": 3.01, "Y–Pt": 3.85}, "lowest_mixture_of_other_formulas": [{"formula": "Y2Pt2O7", "space_group": "Fd-3m", "share_of_atoms": 0.611, "formation_energy_eV_per_atom": -2.247, "structure_is_from": "the Materials Project"}, {"formula": "PtO2", "space_group": "Pnnm", "share_of_atoms": 0.333, "formation_energy_eV_per_atom": -0.625, "structure_is_from": "the Materials Project"}, {"formula": "O2", "space_group": "C2/m", "share_of_atoms": 0.056, "formation_energy_eV_per_atom": -0.028, "structure_is_from": "the Materials Project"}], "energy_above_that_mixture_meV_per_atom": 97}, "notes_on_the_results": {"notes": ["Through its 6 O, Y shares corners with 12 Pt. Through its 6 O, Pt shares edges with 3 Pt, and corners with 6 Y.", "The Pt ions lie on a symmetry axis and, by a rough count from the net moment, may have their d level partly filled. Uniform strains that split it led to no clearly lower state, but no run started from a Jahn–Teller distortion that alternates from ion to ion. So r²SCAN could have missed a gap that needs such a distortion, or an order of the orbitals or charges.", "Spin–orbit coupling's change in the states at the Fermi level is so large that it may come from a sharp peak in the density of states, and is then unreliable.", "Spin–orbit coupling takes its largest spin moment from 0.16 to 0.09 μB."]}, "run_times": {"relaxation_and_ground_state": ["The learned potential PET-MAD, first guess at the structure, which DFT may not use (9 atoms): 16 s on 4 vCPUs (AMD EPYC).", "Our DFT code, r²SCAN single point, 14 runs: from 6 s (9 atoms, 6×6×6 k-mesh, light settings) to 26 s (18 atoms, 108 k-points, spin-polarised, light settings) on 4 vCPUs (AMD EPYC), summing to 2.9 min.", "Our DFT code, r²SCAN single point, 6 runs (spin-polarised): from 9 s (9 atoms, 1,100 k-points) to 21 s (36 atoms, 48 k-points, light settings) on 16 vCPUs (AMD EPYC), summing to 73 s.", "Our DFT code, r²SCAN relaxation, 4 runs (9 atoms): from 8 s (392 k-points, 7 steps) to 23 s (320 k-points, spin-polarised, 7 steps) on 16 vCPUs (AMD EPYC), summing to 59 s.", "Our DFT code, r²SCAN single point with band energies, 3 runs (9 atoms, 1,100 k-points, spin-polarised): from 9 s (bands at 31 k-points) to 15 s (bands at 266 k-points) on 16 vCPUs (AMD EPYC), summing to 35 s.", "Our DFT code, r²SCAN single point with density of states (9 atoms, 6×6×6 k-mesh, 12×12×12 k-mesh for the density of states, spin-polarised): 8 s on 16 vCPUs (AMD EPYC).", "Our DFT code, r²SCAN+SOC single point with density of states (9 atoms, 6×6×6 k-mesh, 12×12×12 k-mesh for the density of states): 25 s on 16 vCPUs (AMD EPYC).", "Together these used 66 vCPU-minutes."]}}